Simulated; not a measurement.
{"material": "amorphous SiO₂/largely crystalline HfO₂ with an oxide layer of 50% Mo and 50% Tm", "family": "dipole layers between amorphous silica and largely crystalline hafnia", "design": {"dopant": "Mo", "codopant": "Tm", "share": 50}, "added_cations_1e14_per_cm2": {"Mo": 3.63, "Tm": 3.63}, "method": "Learned potentials made this structure. NEP89 quenched the two films, and PET-MAD relaxed them, and then, with every mass set to 25 u, melted the middle of the stack at 5000 K, held it at 3200 K for 4.5 ps, cooled it to 1400 K in 9 ps and then to 100 K, and relaxed it. r²SCAN in our DFT code at 500 eV (PAW, Γ point, dipole correction) then relaxed it for up to 12 steps, towards 0.12 eV/Å. Atoms tagged 0 stayed where the potentials put them, and those tagged 2 moved as one body. The undoped stacks' and crystalline oxides' values were calculated beforehand in our DFT code, with the same PAW files. A threshold shift is the vacuum step of a blank, which is the same stack with a layer of HfO₂, less this stack's. The learned potential is poor for open 4f shells, so it melted Lu in place of Tm, and only the DFT relaxation tells the two apart. There Tm is trivalent, with its 4f electrons held in the core, so their levels are left out of the gap.", "check_against_measurements": "This method missed its check: for six elements, differences between mean shifts were 0.32 V off, where 0.25 was allowed and predicting no change gives 0.44. That supports a large change's direction, and not its size. The other quantities are unchecked. No measured shift was compared for Mo. No measured shift was compared for Tm.", "limits": "There is no silicon channel, gate metal or fixed charge, and the layer was put at the interface by hand. The potentials have no explicit long-range electrostatics. PET-MAD's energies favour large dipoles more than r²SCAN's do, so it probably exaggerates differences between layers. The slab's free faces can set its gap. The melt's height is fixed by an assumed volume for each oxide, which the added thickness mostly repeats.", "note": "This is one small glass. Its step scatters from glass to glass by 0.6 to 1.2 V, depending on the layer, so only the mean of many is a prediction. A state's shares are as our DFT code divides it among the atoms, and another division would give other shares.", "caution": "Some of these results are doubtful; see the notes after them.", "zero_of_the_shifts": "The blank only adds HfO₂ to HfO₂, which should shift nothing, yet its vacuum step lies 0.26 ± 0.05 V from that of the stack with no layer, for an unknown cause. So the zero of these shifts is unsure by about that much, and those from the blank were mostly more negative than the measured ones. This layer's mean shift is negative from the blank and positive from the stack with no layer, so the calculation doesn't show which way it moves a threshold.", "threshold_shift_of_all_cells_V": {"mean": -0.023, "standard_error": 0.073, "cells": 126, "mean_from_the_stack_with_no_layer": 0.239}, "r2SCAN": {"vacuum_step_hafnia_less_silica_eV": -2.243, "slab_gap_eV": 2.881, "highest_filled_state_shares": {"O": 0.95, "Si": 0.03, "Hf": 0.0, "Tm": 0.01, "Mo": 0.0}, "lowest_empty_state_shares": {"O": 0.4, "Si": 0.0, "Hf": 0.04, "Tm": 0.02, "Mo": 0.55}, "threshold_shift_V": 0.86, "largest_force_left_eV_per_angstrom": 1.372, "dopants": {"Mo": {"effective_coordination_number": 3.99, "oxygen_bond_angstrom": 1.782, "share_of_its_oxygens_on_Si": 0.0, "share_of_its_oxygens_on_Hf": 0.44}, "Tm": {"effective_coordination_number": 4.62, "oxygen_bond_angstrom": 2.154, "share_of_its_oxygens_on_Si": 0.24, "share_of_its_oxygens_on_Hf": 0.43}}, "Si_O_Si_bridges": 46, "oxygens_on_one_Si": 4, "O_O_bonds": 0}, "structure_from_the_learned_potentials": {"cell_angstrom": [10.5, 10.5, 30.0], "elements": "O O O O O O O O Si O Si O O O Si O Si O O Si O Si O O Si Si Si O O O Si O O O Si O Si O O O Si O O O O O O O O Si Si Si Si O Si O O O O Si O O Si O Si O Si O O O Si Si Hf O O Hf Hf O O O O Hf O O O O O Hf O Hf O O O O Hf O O Hf O Hf O Hf O O O O O O Hf O O O O Hf Hf Hf O Hf O O Hf O O O Hf O Hf O O O Hf Hf O O Hf O Hf O O O Hf O Hf O Tm Tm Tm O O O O O Mo O Tm O O Mo O Mo O O O O O O O O Mo O", "tags": "00101010110110110010100000011110010101010110100010100010111100111010101121212222121221211112112121121212221122221211212211212212212211211112121111111111111111111111111111", "positions_angstrom": [[5.346, 7.885, 5.491], [6.791, 5.822, 5.892], [9.382, 0.033, 12.082], [0.037, 2.566, 6.707], [5.993, 5.821, 12.108], [3.437, 4.273, 8.126], [8.611, 5.309, 12.109], [1.665, 0.792, 5.738], [3.752, 8.935, 11.215], [8.25, 1.845, 10.466], [1.586, 2.216, 6.501], [7.262, 4.771, 9.941], [0.789, 9.175, 10.837], [2.336, 8.826, 7.237], [7.985, 0.539, 9.478], [1.746, 3.521, 9.87], [7.77, 0.373, 6.339], [4.191, 5.452, 5.867], [6.825, 3.383, 12.261], [1.474, 7.513, 7.714], [4.968, 1.556, 12.282], [8.383, 5.905, 6.161], [7.542, 0.557, 7.935], [5.347, 9.317, 7.687], [9.937, 8.491, 5.951], [5.214, 8.133, 8.802], [2.143, 9.734, 5.876], [0.468, 4.049, 11.956], [5.226, 8.78, 11.928], [3.946, 8.53, 9.667], [10.368, 10.453, 10.779], [5.153, 6.782, 7.886], [8.458, 3.424, 8.026], [2.499, 2.355, 12.11], [2.932, 2.97, 8.941], [6.852, 10.3, 10.385], [5.375, 6.476, 6.289], [7.321, 1.032, 13.042], [8.534, 5.994, 7.786], [2.697, 7.831, 11.741], [9.028, 3.075, 6.528], [9.507, 2.316, 13.032], [9.843, 4.994, 9.791], [8.937, 9.77, 6.04], [0.346, 6.643, 11.586], [9.098, 7.178, 5.414], [3.725, 9.862, 5.435], [1.899, 6.135, 6.934], [9.412, 10.264, 9.477], [8.52, 4.809, 8.896], [6.71, 8.849, 11.069], [2.922, 4.879, 6.695], [5.168, 9.394, 6.058], [10.449, 7.977, 7.405], [8.547, 1.526, 12.059], [0.84, 8.941, 5.172], [6.49, 7.901, 9.765], [0.571, 1.41, 10.722], [7.665, 8.31, 12.2], [1.216, 2.825, 11.237], [6.382, 10.398, 5.626], [2.355, 1.893, 7.887], [1.33, 7.661, 10.843], [3.975, 2.181, 9.909], [6.154, 2.188, 13.151], [8.192, 1.866, 5.831], [3.682, 1.516, 11.383], [2.261, 3.598, 5.903], [1.592, 7.216, 9.304], [8.988, 4.465, 5.676], [10.057, 5.247, 11.385], [7.121, 4.832, 11.577], [3.968, 2.477, 24.403], [1.614, 6.106, 19.26], [2.679, 4.23, 24.773], [5.62, 7.89, 19.299], [1.303, 4.229, 23.303], [0.181, 9.48, 23.007], [7.96, 5.972, 22.813], [7.955, 9.474, 22.812], [6.246, 6.236, 15.395], [3.965, 9.477, 24.404], [1.133, 4.766, 17.154], [5.434, 5.978, 23.005], [5.119, 7.727, 24.824], [6.845, 4.241, 21.138], [2.707, 9.478, 22.821], [5.639, 4.071, 19.296], [9.408, 7.754, 21.056], [0.357, 4.439, 19.197], [4.382, 2.285, 18.921], [7.925, 7.726, 24.765], [6.844, 0.723, 21.219], [6.544, 5.94, 19.213], [1.302, 7.73, 23.305], [9.545, 6.123, 19.135], [2.674, 0.728, 24.775], [2.959, 9.513, 20.672], [8.843, 1.077, 18.13], [3.971, 5.977, 24.401], [9.392, 0.733, 20.745], [6.554, 4.229, 23.298], [4.102, 0.81, 20.981], [10.365, 7.73, 24.828], [5.121, 4.228, 24.826], [2.677, 7.73, 24.776], [4.109, 4.277, 20.657], [9.385, 4.082, 20.629], [9.213, 9.477, 24.396], [2.71, 5.981, 22.82], [0.183, 2.48, 23.007], [5.429, 9.48, 23.008], [1.563, 4.258, 21.12], [9.215, 2.479, 24.397], [5.573, 0.731, 19.566], [7.938, 9.82, 17.387], [5.117, 0.729, 24.828], [2.841, 2.457, 20.606], [7.924, 0.73, 24.761], [10.364, 0.728, 24.825], [0.3, 7.724, 19.584], [4.416, 9.607, 19.178], [7.926, 4.231, 24.774], [4.319, 7.191, 17.851], [6.546, 0.729, 23.296], [7.957, 2.486, 22.813], [8.315, 9.463, 20.766], [0.186, 5.98, 23.012], [10.368, 4.227, 24.827], [1.632, 0.735, 21.083], [1.3, 0.729, 23.303], [9.215, 5.976, 24.399], [1.79, 8.463, 16.353], [3.936, 4.694, 18.09], [6.549, 7.729, 23.295], [1.604, 7.739, 21.223], [2.908, 5.946, 20.784], [6.867, 7.712, 21.087], [1.112, 10.378, 14.307], [2.709, 2.475, 22.821], [8.113, 5.965, 20.633], [5.431, 2.48, 23.008], [8.29, 2.423, 20.847], [6.979, 2.468, 19.343], [6.27, 7.338, 13.397], [9.602, 0.658, 14.422], [4.82, 1.948, 16.383], [4.115, 7.563, 20.651], [4.828, 8.398, 14.886], [6.454, 0.82, 17.355], [6.92, 9.554, 19.322], [9.195, 3.658, 17.967], [5.161, 7.335, 16.226], [3.521, 0.272, 16.111], [0.36, 0.626, 19.09], [1.575, 9.346, 19.226], [6.383, 3.534, 17.237], [2.854, 4.772, 16.701], [3.117, 3.26, 15.877], [7.971, 2.566, 17.314], [3.494, 6.092, 15.685], [1.364, 2.602, 19.16], [6.484, 8.252, 17.217], [5.703, 2.463, 14.628], [9.428, 9.149, 18.84], [8.497, 2.209, 15.704], [0.726, 0.554, 16.922], [3.255, 10.455, 11.274], [1.862, 10.111, 15.914], [8.592, 9.754, 15.609]]}, "structure_after_r2SCAN": {"cell_angstrom": [10.5, 10.5, 30.0], "elements": "O O O O O O O O Si O Si O O O Si O Si O O Si O Si O O Si Si Si O O O Si O O O Si O Si O O O Si O O O O O O O O Si Si Si Si O Si O O O O Si O O Si O Si O Si O O O Si Si Hf O O Hf Hf O O O O Hf O O O O O Hf O Hf O O O O Hf O O Hf O Hf O Hf O O O O O O Hf O O O O Hf Hf Hf O Hf O O Hf O O O Hf O Hf O O O Hf Hf O O Hf O Hf O O O Hf O Hf O Tm Tm Tm O O O O O Mo O Tm O O Mo O Mo O O O O O O O O Mo O", "tags": "00101010110110110010100000011110010101010110100010100010111100111010101121212222121221211112112121121212221122221211212211212212212211211112121111111111111111111111111111", "positions_angstrom": [[5.346, 7.885, 5.491], [6.791, 5.822, 5.892], [9.437, -0.042, 12.055], [0.037, 2.566, 6.707], [6.027, 5.837, 12.219], [3.437, 4.273, 8.126], [8.62, 5.354, 12.105], [1.665, 0.792, 5.738], [3.79, 8.986, 11.248], [8.27, 1.738, 10.511], [1.586, 2.216, 6.501], [7.263, 4.874, 9.926], [0.849, 9.191, 10.759], [2.336, 8.826, 7.237], [7.979, 0.491, 9.479], [1.701, 3.53, 9.817], [7.77, 0.373, 6.339], [4.191, 5.452, 5.867], [6.807, 3.395, 12.043], [1.474, 7.513, 7.714], [4.698, 1.938, 12.698], [8.383, 5.905, 6.161], [7.542, 0.557, 7.935], [5.347, 9.317, 7.687], [9.937, 8.491, 5.951], [5.214, 8.133, 8.802], [2.143, 9.734, 5.876], [0.378, 3.998, 11.923], [5.251, 8.745, 11.968], [3.979, 8.598, 9.697], [10.354, 10.422, 10.72], [5.153, 6.782, 7.886], [8.458, 3.424, 8.026], [2.325, 2.352, 12.113], [2.932, 2.97, 8.941], [6.822, 10.223, 10.332], [5.375, 6.476, 6.289], [7.122, 0.994, 12.866], [8.534, 5.994, 7.786], [2.713, 7.892, 11.76], [9.028, 3.075, 6.528], [9.34, 2.304, 13.066], [9.851, 5.001, 9.778], [8.937, 9.77, 6.04], [0.401, 6.633, 11.571], [9.098, 7.178, 5.414], [3.725, 9.862, 5.435], [1.899, 6.135, 6.934], [9.385, 10.177, 9.438], [8.52, 4.809, 8.896], [6.706, 8.795, 11.062], [2.922, 4.879, 6.695], [5.168, 9.394, 6.058], [10.449, 7.977, 7.405], [8.512, 1.316, 12.12], [0.84, 8.941, 5.172], [6.467, 7.828, 9.783], [0.529, 1.394, 10.616], [7.681, 8.277, 12.193], [1.129, 2.811, 11.136], [6.382, 10.398, 5.626], [2.355, 1.893, 7.887], [1.373, 7.673, 10.825], [3.948, 2.251, 10.021], [6.215, 2.336, 13.118], [8.192, 1.866, 5.831], [3.645, 1.631, 11.524], [2.261, 3.598, 5.903], [1.642, 7.2, 9.297], [8.988, 4.465, 5.676], [10.054, 5.268, 11.363], [7.132, 4.894, 11.56], [4.821, 3.542, 24.736], [2.419, 7.17, 19.582], [3.532, 5.295, 25.106], [6.446, 8.948, 19.596], [2.155, 5.294, 23.636], [1.033, 10.544, 23.34], [8.813, 7.037, 23.146], [8.807, 10.539, 23.145], [7.025, 7.029, 15.683], [4.817, 10.542, 24.737], [1.994, 5.74, 17.476], [6.286, 7.043, 23.339], [5.972, 8.792, 25.158], [7.686, 5.297, 21.469], [3.559, 10.542, 23.154], [6.431, 5.136, 19.617], [10.251, 8.845, 21.39], [1.181, 5.506, 19.486], [5.186, 3.373, 19.36], [8.777, 8.791, 25.098], [7.677, 1.782, 21.543], [7.382, 7.002, 19.54], [2.154, 8.795, 23.638], [10.358, 7.203, 19.478], [3.526, 1.792, 25.108], [3.794, 10.572, 21.001], [9.697, 2.205, 18.427], [4.823, 7.042, 24.734], [10.205, 1.812, 21.054], [7.406, 5.294, 23.631], [4.944, 1.849, 21.339], [11.218, 8.795, 25.162], [5.973, 5.293, 25.159], [3.529, 8.795, 25.11], [4.951, 5.359, 21.015], [10.223, 5.141, 20.947], [10.066, 10.542, 24.729], [3.563, 7.046, 23.153], [1.035, 3.544, 23.34], [6.282, 10.544, 23.341], [2.41, 5.335, 21.467], [10.068, 3.543, 24.73], [6.396, 1.8, 19.907], [8.822, 10.934, 17.695], [5.969, 1.794, 25.161], [3.687, 3.524, 20.944], [8.776, 1.795, 25.094], [11.216, 1.793, 25.158], [1.132, 8.797, 19.91], [5.25, 10.666, 19.512], [8.779, 5.296, 25.107], [5.273, 8.278, 18.031], [7.399, 1.794, 23.629], [8.81, 3.551, 23.146], [9.136, 10.532, 21.081], [1.038, 7.045, 23.345], [11.22, 5.292, 25.16], [2.476, 1.792, 21.41], [2.152, 1.794, 23.636], [10.067, 7.041, 24.732], [2.431, 9.509, 16.69], [4.765, 5.831, 18.437], [7.402, 8.794, 23.628], [2.455, 8.796, 21.552], [3.721, 6.996, 21.103], [7.705, 8.791, 21.406], [1.904, 11.466, 14.66], [3.561, 3.54, 23.154], [8.942, 7.027, 20.957], [6.283, 3.544, 23.341], [9.108, 3.502, 21.164], [7.788, 3.536, 19.659], [6.33, 7.402, 13.468], [10.399, 1.906, 14.758], [5.668, 2.822, 16.521], [4.96, 8.589, 20.91], [5.656, 9.213, 15.07], [7.303, 1.884, 17.665], [7.751, 10.61, 19.611], [9.938, 4.799, 18.311], [6.214, 8.368, 16.473], [4.369, 1.155, 16.428], [1.2, 1.698, 19.425], [2.415, 10.405, 19.565], [7.14, 4.548, 17.527], [3.716, 5.766, 17.01], [4.053, 4.236, 16.238], [8.764, 3.669, 17.635], [4.276, 7.014, 15.909], [2.178, 3.682, 19.524], [7.524, 9.3, 17.397], [6.336, 2.86, 14.648], [10.271, 10.248, 19.167], [9.3, 3.432, 15.991], [1.639, 1.687, 17.289], [3.405, 10.53, 11.394], [2.65, 11.142, 16.25], [9.565, 10.973, 15.959]]}, "notes_on_the_results": {"known_limit": "Where our DFT code holds a lanthanide's 4f shell in the core, it uses pslibrary's PAW files with an added f projector. That projector was set by agreement with VASP, so a repeat in VASP isn't wholly independent. "}, "run_times": ["melt and quench of 2 cells with the learned potential PET-MAD, 64 runs (170 atoms): 2,460 to 6,256 s each on 4 vCPUs (AMD EPYC, Intel Xeon).", "r²SCAN relaxation in our DFT code, 127 runs (170 atoms): 142 to 1,276 s each on 16 vCPUs (AMD EPYC, Intel Xeon).", "HSE06 single point in our DFT code, 4 runs (170 atoms): 620 to 1,234 s each on 16 vCPUs (AMD EPYC, Intel Xeon)."]}